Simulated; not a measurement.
{"formula": "NaTlUCl6", "space_group": "P-31c", "property": "band gap", "method": {"name": "HSE06, without phonons or spin–orbit coupling", "program": "dft", "known_error": "We have no test on such magnets, and in our tests on four magnetic dioxides of actinides HSE06 missed the measured gap by 0.3 eV on average."}, "notes": ["The least direct gap is taken within one spin.", "Spin–orbit coupling, which is left out, may narrow this gap.", "In our tests on 202 insulators with thallium, it took 0.15 eV off the gap in the median, and up to 1.0.", "HSE06's band edges were sought on its k-mesh, at points where the ground state's bands lie at or near their edges, and where its own levels pointed to a narrower gap. So a place that symmetry doesn't fix is usually taken from those bands, and is only rough.", "Coordinates of k are in the reciprocal axes of the conventional cell.", "The remaining notes are on the crystal's structure and ground state.", "The ground state's moments on uranium are the spins alone, without the orbital moments that spin–orbit coupling brings. The real moments on uranium, and their order, may be quite different, or they may vanish.", "r²SCAN+U can choose the wrong magnetic order, or give one to a crystal that really has none."], "caution": "The crystal's structure or ground state is in some doubt; see the notes after the results.", "structure": {"cell": {"a": 7.1, "c": 13.579}, "sites": [["Na", "2c", "1/3", "2/3", 0.25], ["Tl", "2b", 0, 0, 0], ["U", "2d", "2/3", "1/3", 0.25], ["Cl", "12i", 0.0177, 0.377, 0.6374]], "relaxed_in": "r²SCAN+U (U = 1 eV on uranium)", "starting_structure": "a calculated one from the Alexandria database"}, "values": {"band_gap_eV": 3.22, "gap_type": "indirect", "valence_top_at": "Γ", "conduction_bottom_at": "M", "least_direct_gap_eV": 3.27, "least_direct_gap_at": "near k = (0.34, −0.17, 0.03)", "band_gap_with_spin_orbit_eV": null, "sizes_of_the_largest_moments_within_atomic_spheres_μB": {"U": 1.88}}, "ground_state": {"method": "r²SCAN+U", "program": "dft", "energy_above_hull_meV_per_atom": 3, "band_gap_eV": 1.84, "band_gap_with_spin_orbit_eV": 1.47, "magnetic_order": "ferromagnetic", "kind_of_order_is_decided_in_this_method": false}, "notes_on_the_results": {"notes": ["Both edges belong to the majority spin.", "HSE06 with spin–orbit coupling isn't set up here for magnets. The change that the coupling makes in r²SCAN+U would leave a gap of 2.85 eV, but what it does to this partly filled shell there needn't hold in HSE06.", "The remaining notes are on the crystal's structure and ground state.", "The magnetic order is undecided, since the lowest states are too close to rank with confidence. The spins lie 7.1 Å or more apart and hardly couple, so they would be paramagnetic at all but the lowest temperatures.", "The gap depends on the order: in r²SCAN+U and on the same k-points, another state, with opposed spins and no net moment, has a gap that is 0.06 eV wider."]}, "run_times": {"this_property": ["HSE06 single point with band energies (18 atoms, 18 k-points, bands at 5 k-points, spin-polarised): 6.3 min on 16 vCPUs (Intel Xeon).", "HSE06 single point with band energies (18 atoms, 18 k-points, bands at 5 k-points, spin-polarised): 3.9 min on 32 vCPUs (Intel Xeon).", "PBEsol+U single point, 2 runs (18 atoms, 2×2×2 k-mesh, spin-polarised): 22 to 29 s each on 4 vCPUs (Intel Xeon).", "PBEsol+U search for the lowest filling of the orbitals (18 atoms, 2×2×2 k-mesh, spin-polarised, light settings): 1.9 min on 4 vCPUs (Intel Xeon).", "Together these used 3.9 vCPU-hours."]}}